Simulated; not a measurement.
{"series": "Responses to fields and strains: Fluorite oxides with 3 Be on cation sites and 3 anion vacancies, in a cell of 32 formula units, stress-free", "what_changes": "the host", "about": "These values are gathered from the members' own records, and the series may have further members that aren't given here. A pair of members is compared in the methods that have both. The methods disagree on it if two put it in opposite orders, each by more than any stated margin, and it's otherwise too close to tell if one is within that margin. Signs are counted likewise. A percentage is null where the mean size is within the margin. Agreement between methods doesn't show that they're right.", "quantities": [{"quantity": "the polar phase's mean static permittivity", "methods_and_checks": ["DFT, for one domain at 0 K, from structures that the learned potential PET-MAD proposed. Each functional has its own relaxations. Against measurements, the static permittivity of stress-free cells in r²SCAN+rVV10 had errors of −31 to +145% (8 values) in HfO2 and its alloys and −11 to +27% (6 values) in ZrO2 and its alloys."], "members": [{"member": "Hf0.5Zr0.5O2", "r²SCAN+rVV10": 21.5, "r²SCAN": 23.0, "PBEsol": 22.6, "LDA": 21.2, "HSE06": 21.8}, {"member": "HfO2", "note": "In every method the polar cell lies 25 to 28% of the way from the pure phase to the tetragonal phase, so its piezoelectric constants can be far from an undistorted one's. Of two searches for the stress-free polar phase, before any neutral vacancy was added, the less distorted cell was kept, which lay 26% of the way to another phase or variant. The other, at 36%, was 3 meV per formula unit lower in r²SCAN+rVV10.", "r²SCAN+rVV10": 22.0, "r²SCAN": 22.6, "PBEsol": 23.0, "LDA": 22.2, "HSE06": 22.1}, {"member": "ZrO2", "note": "In LDA the polar cell lies 25% of the way from the pure phase to another polar variant, so its piezoelectric constants can be far from an undistorted one's. Of two searches for the stress-free polar phase, before any neutral vacancy was added, the less distorted cell was kept, which lay 24% of the way to another phase or variant. The other, at 27%, was 17 meV per formula unit lower in r²SCAN+rVV10.", "r²SCAN+rVV10": 22.9, "r²SCAN": 23.3, "PBEsol": 23.8, "LDA": 23.0, "HSE06": 22.3}], "agreement": {"margin": 0.2, "all methods": {"on_each_member's_sign": {"agree": 3, "disagree": 0}, "on_each_pair's_order": {"agree": 1, "disagree": 1, "too_close_to_tell": 1}}, "r²SCAN against r²SCAN+rVV10": {"on_each_member's_sign": {"agree": 3, "disagree": 0}, "on_each_pair's_order": {"agree": 2, "disagree": 1}, "mean_difference": 0.833, "mean_absolute_difference_as_percent_of_the_mean_size": 3.8, "mean_absolute_difference_in_changes_between_members_as_percent_of_their_mean_size": 78.6}, "PBEsol against r²SCAN+rVV10": {"on_each_member's_sign": {"agree": 3, "disagree": 0}, "on_each_pair's_order": {"agree": 3, "disagree": 0}, "mean_difference": 1.0, "mean_absolute_difference_as_percent_of_the_mean_size": 4.5, "mean_absolute_difference_in_changes_between_members_as_percent_of_their_mean_size": 14.3}, "LDA against r²SCAN+rVV10": {"on_each_member's_sign": {"agree": 3, "disagree": 0}, "on_each_pair's_order": {"agree": 3, "disagree": 0}, "mean_difference": 0.0, "mean_absolute_difference_as_percent_of_the_mean_size": 0.9, "mean_absolute_difference_in_changes_between_members_as_percent_of_their_mean_size": 35.7}, "HSE06 against r²SCAN+rVV10": {"on_each_member's_sign": {"agree": 3, "disagree": 0}, "on_each_pair's_order": {"agree": 2, "disagree": 0, "too_close_to_tell": 1}, "mean_difference": -0.0667, "mean_absolute_difference_as_percent_of_the_mean_size": 1.5, "mean_absolute_difference_in_changes_between_members_as_percent_of_their_mean_size": 64.3}}}, {"quantity": "the polar phase's e33, in C/m²", "methods_and_checks": ["DFT, for one domain at 0 K, from structures that the learned potential PET-MAD proposed. Each functional has its own relaxations. Signs are for an axis along the polarisation, as counted from the fluorite structure. This quantity wasn't checked against measurements in HfO2 or ZrO2."], "members": [{"member": "Hf0.5Zr0.5O2", "r²SCAN": -0.8, "PBEsol": -0.66, "LDA": -0.81, "HSE06": -0.65}, {"member": "HfO2", "note": "In every method the polar cell lies 25 to 28% of the way from the pure phase to the tetragonal phase, so its piezoelectric constants can be far from an undistorted one's. Of two searches for the stress-free polar phase, before any neutral vacancy was added, the less distorted cell was kept, which lay 26% of the way to another phase or variant. The other, at 36%, was 3 meV per formula unit lower in r²SCAN+rVV10.", "r²SCAN": -0.74, "LDA": -0.73, "HSE06": -0.78}, {"member": "ZrO2", "note": "In LDA the polar cell lies 25% of the way from the pure phase to another polar variant, so its piezoelectric constants can be far from an undistorted one's. Of two searches for the stress-free polar phase, before any neutral vacancy was added, the less distorted cell was kept, which lay 24% of the way to another phase or variant. The other, at 27%, was 17 meV per formula unit lower in r²SCAN+rVV10.", "r²SCAN": 0.01, "PBEsol": -0.05, "LDA": -0.02, "HSE06": 0.0}]}, {"quantity": "the polar phase's d33 with its plane clamped, in pm/V", "methods_and_checks": ["DFT, for one domain at 0 K, from structures that the learned potential PET-MAD proposed. Each functional has its own relaxations. Signs are for an axis along the polarisation, as counted from the fluorite structure. This quantity wasn't checked against measurements in HfO2 or ZrO2."], "members": [{"member": "Hf0.5Zr0.5O2", "r²SCAN": -2.35, "LDA": -2.34, "HSE06": -1.86}, {"member": "HfO2", "note": "In every method the polar cell lies 25 to 28% of the way from the pure phase to the tetragonal phase, so its piezoelectric constants can be far from an undistorted one's. Of two searches for the stress-free polar phase, before any neutral vacancy was added, the less distorted cell was kept, which lay 26% of the way to another phase or variant. The other, at 36%, was 3 meV per formula unit lower in r²SCAN+rVV10.", "r²SCAN": -2.13, "PBEsol": -2.21, "HSE06": -2.34}, {"member": "ZrO2", "note": "In LDA the polar cell lies 25% of the way from the pure phase to another polar variant, so its piezoelectric constants can be far from an undistorted one's. Of two searches for the stress-free polar phase, before any neutral vacancy was added, the less distorted cell was kept, which lay 24% of the way to another phase or variant. The other, at 27%, was 17 meV per formula unit lower in r²SCAN+rVV10.", "PBEsol": -0.15, "LDA": 0.02, "HSE06": 0.01}]}, {"quantity": "the tetragonal phase's mean static permittivity", "methods_and_checks": ["DFT, for one domain at 0 K, from structures that the learned potential PET-MAD proposed. Each functional has its own relaxations. Against measurements, the static permittivity of stress-free cells in r²SCAN+rVV10 had errors of −31 to +145% (8 values) in HfO2 and its alloys and −11 to +27% (6 values) in ZrO2 and its alloys."], "members": [{"member": "Hf0.5Zr0.5O2", "note": "In every method the tetragonal cell has distorted with the cell's own period, and only 72 to 77% of the Hf and Zr that could have eight bonds keep them. That can halve its permittivity.", "r²SCAN+rVV10": 30.7, "r²SCAN": 32.9, "PBEsol": 33.2, "LDA": 30.1, "HSE06": 32.0}, {"member": "HfO2", "note": "In every method the tetragonal cell has distorted with the cell's own period, and only 33 to 39% of the Hf and Zr that could have eight bonds keep them. That can halve its permittivity.", "r²SCAN+rVV10": 28.1, "r²SCAN": 29.5, "PBEsol": 27.1, "LDA": 25.3, "HSE06": 26.9}, {"member": "ZrO2", "note": "In every method the tetragonal cell has distorted with the cell's own period, and only 50% of the Hf and Zr that could have eight bonds keep them. That can halve its permittivity.", "r²SCAN+rVV10": 25.7, "PBEsol": 27.1, "LDA": 25.4}], "agreement": {"margin": 0.3, "all methods": {"on_each_member's_sign": {"agree": 3, "disagree": 0}, "on_each_pair's_order": {"agree": 2, "disagree": 0, "too_close_to_tell": 1}}, "PBEsol against r²SCAN+rVV10": {"on_each_member's_sign": {"agree": 3, "disagree": 0}, "on_each_pair's_order": {"agree": 2, "disagree": 0, "too_close_to_tell": 1}, "mean_difference": 0.967, "mean_absolute_difference_as_percent_of_the_mean_size": 5.8, "mean_absolute_difference_in_changes_between_members_as_percent_of_their_mean_size": 70.0}, "LDA against r²SCAN+rVV10": {"on_each_member's_sign": {"agree": 3, "disagree": 0}, "on_each_pair's_order": {"agree": 2, "disagree": 0, "too_close_to_tell": 1}, "mean_difference": -1.23, "mean_absolute_difference_as_percent_of_the_mean_size": 4.4, "mean_absolute_difference_in_changes_between_members_as_percent_of_their_mean_size": 50.0}, "r²SCAN against r²SCAN+rVV10": {"on_each_member's_sign": {"agree": 2, "disagree": 0}, "on_each_pair's_order": {"agree": 1, "disagree": 0}, "mean_difference": 1.8, "mean_absolute_difference_as_percent_of_the_mean_size": 6.1, "mean_absolute_difference_in_changes_between_members_as_percent_of_their_mean_size": 30.8}, "HSE06 against r²SCAN+rVV10": {"on_each_member's_sign": {"agree": 2, "disagree": 0}, "on_each_pair's_order": {"agree": 1, "disagree": 0}, "mean_difference": 0.05, "mean_absolute_difference_as_percent_of_the_mean_size": 4.3, "mean_absolute_difference_in_changes_between_members_as_percent_of_their_mean_size": 96.2}}}, {"quantity": "the monoclinic phase's mean static permittivity", "methods_and_checks": ["DFT, for one domain at 0 K, from structures that the learned potential PET-MAD proposed. Each functional has its own relaxations. Against measurements, the static permittivity of stress-free cells in r²SCAN+rVV10 had errors of −31 to +145% (8 values) in HfO2 and its alloys and −11 to +27% (6 values) in ZrO2 and its alloys."], "members": [{"member": "Hf0.5Zr0.5O2", "r²SCAN+rVV10": 17.0, "r²SCAN": 17.4, "PBEsol": 17.9, "LDA": 16.9, "HSE06": 16.8}, {"member": "HfO2", "r²SCAN+rVV10": 15.8, "r²SCAN": 16.2, "PBEsol": 16.7, "LDA": 16.0, "HSE06": 15.6}, {"member": "ZrO2", "r²SCAN+rVV10": 18.1, "r²SCAN": 18.6, "PBEsol": 19.0, "LDA": 17.8, "HSE06": 17.9}], "agreement": {"margin": 0.2, "all methods": {"on_each_member's_sign": {"agree": 3, "disagree": 0}, "on_each_pair's_order": {"agree": 3, "disagree": 0}}, "r²SCAN against r²SCAN+rVV10": {"on_each_member's_sign": {"agree": 3, "disagree": 0}, "on_each_pair's_order": {"agree": 3, "disagree": 0}, "mean_difference": 0.433, "mean_absolute_difference_as_percent_of_the_mean_size": 2.6, "mean_absolute_difference_in_changes_between_members_as_percent_of_their_mean_size": 4.3}, "PBEsol against r²SCAN+rVV10": {"on_each_member's_sign": {"agree": 3, "disagree": 0}, "on_each_pair's_order": {"agree": 3, "disagree": 0}, "mean_difference": 0.9, "mean_absolute_difference_as_percent_of_the_mean_size": 5.3, "mean_absolute_difference_in_changes_between_members_as_percent_of_their_mean_size": 0.0}, "LDA against r²SCAN+rVV10": {"on_each_member's_sign": {"agree": 3, "disagree": 0}, "on_each_pair's_order": {"agree": 3, "disagree": 0}, "mean_difference": -0.0667, "mean_absolute_difference_as_percent_of_the_mean_size": 1.2, "mean_absolute_difference_in_changes_between_members_as_percent_of_their_mean_size": 21.7}, "HSE06 against r²SCAN+rVV10": {"on_each_member's_sign": {"agree": 3, "disagree": 0}, "on_each_pair's_order": {"agree": 3, "disagree": 0}, "mean_difference": -0.2, "mean_absolute_difference_as_percent_of_the_mean_size": 1.2, "mean_absolute_difference_in_changes_between_members_as_percent_of_their_mean_size": 0.0}}}]}